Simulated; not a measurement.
{"series": "The hop of an interstitial Ru in crystals with a gap, at the charge 0", "what_changes": "the host", "about": "These values are gathered from the members' own records, and the series may have further members that aren't given here. A pair of members is compared in the methods that have both. The methods disagree on it if two put it in opposite orders, each by more than any stated margin, and it's otherwise too close to tell if one is within that margin. Signs are counted likewise. A percentage is null where the mean size is within the margin. Agreement between methods doesn't show that they're right.", "quantities": [{"quantity": "the migration volume, in Å³", "methods_and_checks": ["Plane-wave PAW DFT, from supercells' stresses, with each method on its own lattice. This kind missed its check against measurements. The main methods missed five measured migration volumes, all small, by 93% of their mean size on average. Only one was in a host with a gap, germanium, where r²SCAN has the right sign but over twice the size. No saddle's anisotropy was checked. A migration volume can depend on the supercell's size, mostly in oxides and Ge. In r²SCAN a larger supercell changed 13 of 77 migration volumes by over 10% and 0.5 Å³, with a median of 19% among those. Ten of them were among the 32 in oxides, and two among the five in Ge."], "members": [{"member": "4H-SiC", "r²SCAN": 4.1, "HSE06": 4.2, "PBEsol": 4.1}, {"member": "diamond", "note": "The atom that moves most is C. By the search, a change of spin on the way could lower the barrier. In its lowest form the added Ru has taken a site of C, and the lattice nearby has made room for the C that it ousted.", "r²SCAN": 0.9, "HSE06": 0.8, "PBEsol": 0.8}, {"member": "germanium"}, {"member": "zinc-blende AlAs", "r²SCAN": 8.5, "HSE06": 8.5, "PBEsol": 8.2}, {"member": "zinc-blende BAs", "r²SCAN": 6.0, "HSE06": 5.4, "PBEsol": 5.1}, {"member": "zinc-blende GaP", "r²SCAN": 8.3, "HSE06": 8.2, "PBEsol": 8.8}, {"member": "zinc-blende InP", "r²SCAN": 2.0, "HSE06": 2.0, "DD-r²SCAN": 1.9}, {"member": "zinc-blende ZnS", "r²SCAN": 8.1, "HSE06": 9.0, "PBEsol": 8.4}, {"member": "zinc-blende ZnSe", "r²SCAN": 9.9, "HSE06": 11.1, "PBEsol": 9.5}]}]}